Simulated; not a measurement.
{"formula": "CaAsP", "space_group": "Pm", "property": "lattice thermal conductivity", "of": {"temperature_K": 300}, "method": {"name": "the phonons' Boltzmann equation with three-phonon, four-phonon and isotope scattering but none by electrons, and wave-like tunnelling between branches, on forces from r²SCAN", "program": "The DFT code, phono3py 4.13 and FourPhonon 1.3, with our own scripts for the force constants", "known_error": "In our test of r²SCAN near 300 K on 44 crystals that are bonded in three dimensions, it lay typically 13% above single crystals' measured values and 50% above polycrystals', and one in ten was off by a factor of 2. None of those was a metal or a magnet, or held hydrogen."}, "notes": ["The crystal is taken as perfectly ordered, and any mixing of its elements on one kind of site, as in a solid solution, would usually lower the conductivity, and greatly if their masses differ widely.", "The conductivity is a mean over directions, for the perfect lattice as it is at 0 K, whether or not that survives to this temperature.", "The force constants were fitted to the forces in 244 randomly displaced supercells, without the long-range forces of Born charges, which need a gap.", "In r²SCAN the crystal has no gap, or one of under 0.1 eV. Heat that electrons carry, which is most of a good metal's, is left out, and so is their scattering of phonons. In our test, InAs, InSb and black phosphorus, whose calculated gaps are under 0.1 eV, came within 13% of their measured conductivities. Cu, TiC and θ-TaN came within 15% of the lattice's part in published calculations that have that scattering, but W was 4 times as high. Al was about 2 to 3.5 times as high as published even without it. TiN, HfN, TaC and NbC, which were checked for their high values, were 4 to 9 times as high as published lattice parts.", "The strongest bonds set the cubic forces' share, which says little of a loosely held atom.", "The carriers' medians are weighted by the heat that each mode carries, and that of the free path needn't be the product of the other two. These medians follow whichever modes still carry the heat, so more scattering can raise them.", "The carriers' speed along a direction is only its part that way, and the figures that name no direction are of the mean.", "Branches are counted from the lowest at each wavevector.", "The phonons' mesh has 1,995 wavevectors, and a listed mode's share of the heat is that of all its equivalent wavevectors together. The modes nearest Γ also stand for the longer waves that the mesh misses, so their shares, and those of the lowest frequencies, depend on the mesh.", "Tunnelling between branches is in the conductivity, and is left out of the shares of the heat and of the medians.", "An element's sites are numbered in the order in which the structure lists them.", "The heat capacity and the diffusivity too are the vibrations' alone.", "The supercells' electrons are smeared by 0.2 eV, which weakens any anomaly that comes from the Fermi surface.", "Wavevectors q are in the reciprocal axes of the conventional cell."], "caution": "The crystal's structure or ground state is in some doubt; see the notes after the results.", "structure": {"cell": {"a": 4.366, "b": 3.615, "c": 8.352, "beta": 97.71}, "sites": [["Ca", "1a", 0, 0, 0], ["Ca", "1b", 0.2313, 0.5, 0.4538], ["As", "1a", 0.4496, 0, 0.7461], ["As", "1b", 0.5493, 0.5, 0.137], ["P", "1a", 0.6885, 0, 0.3229], ["P", "1b", 0.7885, 0.5, 0.7093]], "relaxed_in": "r²SCAN", "starting_structure": "a calculated one from the Alexandria database"}, "values": {"conductivity_W_per_m_K": 4.2, "conductivity_by_axis_W_per_m_K": {"a": 2.8, "b": 7.3, "c": 2.6}, "principal_conductivities_W_per_m_K": [2.4, 3.0, 7.3], "isotopically_pure_conductivity_W_per_m_K": 4.3, "conductivity_in_100_nm_grains_W_per_m_K": 2.9, "conductivity_by_axis_within_one_100_nm_grain_W_per_m_K": {"a": 1.8, "b": 5.5, "c": 1.5}, "frequency_below_which_heat_is_carried_in_100_nm_grains_cm-1": {"50%": 82, "90%": 170}, "percent_of_heat_by_the_lowest_three_branches_in_100_nm_grains": 62, "lattice_thermal_diffusivity_mm2_per_s": 2.4, "isochoric_heat_capacity_MJ_per_m3_K": 1.76, "heat_carriers": {"median_free_path_nm": 23, "median_speed_km_per_s": 2.6, "median_lifetime_ps": 7.6, "percent_of_heat_capacity_that_carries_half_the_heat": 1.2}, "heat_carriers_along_the_best_direction": {"median_speed_km_per_s": 2.1, "median_lifetime_ps": 5.0, "percent_of_heat_capacity_that_carries_half_the_heat": 1.9}, "heat_carriers_along_the_worst_direction": {"median_speed_km_per_s": 2.1, "median_lifetime_ps": 15, "percent_of_heat_capacity_that_carries_half_the_heat": 0.23}, "frequency_below_which_heat_is_carried_cm-1": {"50%": 60, "90%": 144}, "percent_of_heat_by_frequency_cm-1": {"0 to 20": 7, "20 to 40": 27, "40 to 60": 16, "60 to 80": 14, "80 to 100": 11, "100 to 120": 10, "120 to 140": 5, "140 to 160": 2, "160 to 180": 3, "180 to 200": 2, "over 200": 4}, "percent_of_heat_by_branch": {"1": 22, "2": 21, "3": 30, "4": 6, "5": 6, "6": 4, "7 to 18": 11}, "modes_that_carry_the_most_heat": [{"branch": 3, "at": "q = (0, 1/19, 0)", "equivalent_wavevectors": 2, "frequency_cm-1": 30, "speed_km_per_s": 6.1, "lifetime_ps": 85, "percent_of_heat": 4.1}, {"branch": 3, "at": "q = (0, 0, 1/7)", "equivalent_wavevectors": 2, "frequency_cm-1": 27, "speed_km_per_s": 4.6, "lifetime_ps": 94, "percent_of_heat": 3.2}, {"branch": 3, "at": "q = (1/15, 0, 0)", "equivalent_wavevectors": 2, "frequency_cm-1": 25, "speed_km_per_s": 4.8, "lifetime_ps": 87, "percent_of_heat": 2.8}, {"branch": 3, "at": "q = (1/15, 1/19, 0)", "equivalent_wavevectors": 4, "frequency_cm-1": 40, "speed_km_per_s": 5.6, "lifetime_ps": 24, "percent_of_heat": 1.8}, {"branch": 3, "at": "q = (0, 1/19, 1/7)", "equivalent_wavevectors": 4, "frequency_cm-1": 41, "speed_km_per_s": 5.5, "lifetime_ps": 23, "percent_of_heat": 1.7}, {"branch": 1, "at": "q = (1/15, 0, −1/7)", "equivalent_wavevectors": 2, "frequency_cm-1": 18, "speed_km_per_s": 2.5, "lifetime_ps": 160, "percent_of_heat": 1.3}, {"branch": 1, "at": "q = (0, 1/19, 0)", "equivalent_wavevectors": 2, "frequency_cm-1": 16, "speed_km_per_s": 3.2, "lifetime_ps": 85, "percent_of_heat": 1.1}, {"branch": 3, "at": "q = (0, 2/19, 0)", "equivalent_wavevectors": 2, "frequency_cm-1": 59, "speed_km_per_s": 5.7, "lifetime_ps": 33, "percent_of_heat": 1.1}], "heat_capacity_weighted_anharmonic_linewidth_percent_of_frequency": 1.7, "cubic_forces_at_classical_thermal_displacements_percent_of_harmonic": 20, "four_phonon_percent_of_heat_carrying_phonons_scattering": 5, "tunnelling_percent_of_conductivity": 3}, "ground_state": {"method": "r²SCAN", "program": "dft", "energy_above_hull_meV_per_atom": 84, "magnetic_order": "none"}, "notes_on_the_results": {"notes": ["The direction of the lowest principal value lies 30° from the normal to a and b.", "The conductivity would be 6% higher without four-phonon scattering, and 2% lower in the relaxation-time approximation.", "Our own correction for the longest sound waves, which phono3py's mesh samples poorly, gives 11% of the conductivity.", "The grains' walls are taken to scatter every phonon. The conductivity in grains includes 0.11 W/(m K) of tunnelling, which was calculated again with the walls' scattering added to the modes' widths. The values by axis within one grain include tunnelling.", "By the fitted force constants, the lowest optical mode at Γ is 92 cm⁻¹, moving the atoms mostly along b, with 72% of its kinetic energy on As (44% on As1 and 28% on As2) and 21% on P (14% on P2); and the lowest mode of the waves that double the cell, at q = (0, 0, 1/2), is 45 cm⁻¹, moving the atoms mostly along a, with 59% of its kinetic energy on As (40% on As1 and 19% on As2), 24% on Ca (18% on Ca1) and 17% on P (15% on P2). A mode can be low because its atoms are heavy, so these shares needn't show which atom is held most loosely.", "A separate calculation of its harmonic spectrum, by frozen waves, found no imaginary mode at its own wavevectors.", "The remaining notes are on the crystal's structure and ground state.", "The ground state's bands, in r²SCAN, touch or overlap only slightly, and that functional can close a real gap."]}, "run_times": {"this_property": ["Drawing of randomly displaced supercells: 1 s on 4 vCPUs (Intel Xeon).", "r²SCAN single point, 242 runs: from 4 s (18 atoms, 45 k-points) to 44 s (30 atoms, 4×4×4 k-mesh) on 16 vCPUs, summing to 37 min.", "r²SCAN single point, 6 runs (18 atoms, 42 k-points): 15 to 16 s each on 4 vCPUs (AMD EPYC), summing to 94 s.", "phono3py and FourPhonon, phonon Boltzmann transport with three-phonon scattering and randomly sampled four-phonon processes, after a fit of force constants to given forces (6 atoms, 1,995 three-phonon q-points): 5.3 min on 16 vCPUs (AMD EPYC).", "Together these used 11 vCPU-hours."]}}